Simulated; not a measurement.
{"formula": "MgTi2O5", "space_group": "Cmcm", "property": "Seebeck coefficient against doping and temperature", "of": {"carriers": "holes"}, "method": {"name": "Boltzmann equation at a constant relaxation time, on r²SCAN's bands with spin–orbit coupling", "program": "The DFT code and BoltzTraP2 26.3.1", "known_error": "In our only tests with gaps over 1 eV in r²SCAN, on three oxides and TiCoSb, whose gaps reach 2.2 eV, it fell short of all 14 measured coefficients, typically by a third. Our checks add no k-points between the lines that a note describes, so a value can occasionally be off by several times what they show, above all where many bands cross near an edge, as in a supercell."}, "notes": ["Each mass is that of one parabolic band with as many holes and the same conductivity or Seebeck coefficient.", "The values without an axis are for grains of all orientations side by side.", "While one sign of carrier conducts, the coefficient depends on how the relaxation time changes with energy, and not on its length. The second set of values has scattering in proportion to the density of states, which in doped crystals missed measurements by more, nearly always falling short, and sometimes had the wrong sign.", "Doping only moves the Fermi level in the static crystal's bands, which is crude at 10²¹ per cm³. Phonon drag and polarons are left out, and whether the crystal can be so doped or so heated isn't calculated.", "The remaining notes are on the crystal's structure and ground state.", "In a wide-gap oxide of Ti, V, Nb, Ta, Mo or W, the gap in r²SCAN is typically 0 to 15% below the measured edge of absorption, by our tests."], "caution": "Some of these results are doubtful; see the notes after them.", "values": {"net_doping_per_cm3": [1e+18, 1e+19, 1e+20, 1e+21], "seebeck_coefficient_microvolt_per_K": {"300 K": [708, 511, 323, 172], "600 K": [827, 629, 431, 240], "900 K": [871, 673, 475, 278]}, "seebeck_coefficient_with_scattering_by_density_of_states_microvolt_per_K": {"300 K": [579, 381, 190, 41], "600 K": [718, 520, 323, 146], "900 K": [792, 593, 396, 208]}, "seebeck_coefficient_by_axis_microvolt_per_K": {"a": {"300 K": [796, 598, 403, 216], "600 K": [865, 667, 469, 270], "900 K": [896, 698, 499, 300]}, "b": {"300 K": [743, 546, 357, 193], "600 K": [844, 646, 448, 253], "900 K": [892, 693, 495, 299]}, "c": {"300 K": [680, 482, 294, 148], "600 K": [803, 604, 407, 218], "900 K": [848, 650, 451, 256]}}, "conductivity_over_relaxation_time_1e18_per_ohm_m_s": {"300 K": [0.013, 0.13, 1.3, 10], "600 K": [0.0086, 0.086, 0.85, 8.0], "900 K": [0.007, 0.07, 0.7, 6.8]}, "conductivity_over_relaxation_time_by_axis_1e18_per_ohm_m_s": {"a": {"300 K": [0.0073, 0.074, 0.75, 8.0], "600 K": [0.0076, 0.076, 0.76, 7.7], "900 K": [0.0072, 0.072, 0.72, 7.2]}, "b": {"300 K": [0.0047, 0.047, 0.46, 4.2], "600 K": [0.0037, 0.037, 0.37, 3.5], "900 K": [0.0033, 0.033, 0.33, 3.2]}, "c": {"300 K": [0.028, 0.28, 2.6, 18], "600 K": [0.014, 0.14, 1.4, 13], "900 K": [0.011, 0.11, 1.0, 9.9]}}, "fermi_level_below_the_valence_band_top_eV": {"300 K": [-0.14, -0.08, -0.01, 0.06], "600 K": [-0.36, -0.24, -0.12, 0.01], "900 K": [-0.6, -0.42, -0.24, -0.06]}, "conductivity_mass_in_electron_masses": {"300 K": [2.1, 2.1, 2.2, 2.8], "600 K": [3.3, 3.3, 3.3, 3.5], "900 K": [4.0, 4.0, 4.0, 4.2]}, "seebeck_mass_in_electron_masses": {"300 K": [5.3, 5.3, 5.7, 7.5], "600 K": [6.6, 6.6, 6.7, 6.7], "900 K": [6.2, 6.2, 6.2, 6.1]}, "highest_power_factor_over_relaxation_time_1e10_W_per_m_K2_s": {"300 K": 30, "600 K": 46, "900 K": 52}, "doping_at_that_power_factor_per_cm3": {"300 K": 1e+21, "600 K": 1e+21, "900 K": 1e+21}, "seebeck_coefficient_at_that_power_factor_microvolt_per_K": {"300 K": 172, "600 K": 240, "900 K": 278}, "gap_of_these_bands_eV": 3.26}, "structure": {"cell": {"a": 3.728, "b": 9.724, "c": 10.015}, "sites": [["Mg", "4c", 0, 0.196, 0.25], ["Ti", "8f", 0, 0.1328, 0.5672], ["O", "4c", 0, 0.7833, 0.25], ["O", "8f", 0, 0.0465, 0.113], ["O", "8f", 0, 0.3137, 0.0623]], "relaxed_in": "r²SCAN", "starting_structure": "a calculated one from the Materials Project"}, "ground_state": {"method": "r²SCAN", "program": "dft", "energy_above_hull_meV_per_atom": 0, "magnetic_order": "none"}, "notes_on_the_results": {"notes": ["The bands have a gap of 3.26 eV, against a gap of 3.26 eV without spin–orbit coupling.", "Within 0.3 eV of their top, the valence bands have maxima at Γ (one valley), at the zone-boundary point k = (0.5, 0.5, 0.5) (one valley, 0.07 eV lower), at the zone-boundary point k = (0.5, 0.5, 0.5) (2 valleys, 0.07 eV lower), at a point near k = (0.42, 0.42, 0) (2 valleys, 0.23 eV lower) and further off at other points. Here k is in the reciprocal axes of the conventional cell. Valleys with a barrier of under 15 meV between them count as one. Where two bands cross, the interpolation can make the crossing look like a valley.", "The sums count the calculated bands' states within 1.2 eV of the band edges, with BoltzTraP2's limit on the Fermi function's argument (fd._FD_XMAX) set to 60. For the second set, our script finds the mean squared velocity at each energy in bins of 0.005 meV, on up to eight randomly shifted k-meshes.", "BoltzTraP2 interpolated the bands from 799 k-points that symmetry leaves distinct, and misses further points near the edges by about 1 meV. The crystal's lattice planes lie up to 10.0 Å apart, so each k-point near a band edge was put on a line of 12 across the zone, at right angles to those planes. As a check, the sums were repeated with lines of half as many, and with a Fourier series that is smoother from one line to the next, each time with other random shifts. That changes the given tables of Seebeck coefficients and conductivities by 3% or less, with a coefficient's size taken as at least 86 μV/K and at most 500.", "The highest power factor is sought among the dopings of 10¹⁷ to 10²¹ per cm³ that give the coefficient the carriers' own sign, and leave the Fermi level within 0.5 eV of the gap. At 300, 600 and 900 K it is still rising at one of those limits."]}, "run_times": {"this_property": ["r²SCAN+SOC single point with band energies, 6 runs (16 atoms, 48 k-points): from 44 s (bands at 56 k-points) to 4.2 min (bands at 172 k-points) on 16 vCPUs, summing to 13 min.", "BoltzTraP2, band interpolation and Boltzmann transport, 3 runs (16 atoms, 19 bands): from 36 s (564 irreducible k-points) to 38 s (799 irreducible k-points) on 4 vCPUs (AMD EPYC), summing to 1.9 min.", "BoltzTraP2, band interpolation and search for valleys (16 atoms, 19 bands, 291 irreducible k-points): 3 s on 4 vCPUs (AMD EPYC).", "Together these used 3.7 vCPU-hours."]}}